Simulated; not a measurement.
{"formula": "Bi2MgHfO6", "space_group": "P2_1/c", "property": "electric field gradients and quadrupole couplings", "method": {"name": "r²SCAN", "program": "dft", "known_error": "In our tests on 74 crystals, 83 quadrupole couplings of various elements lay typically 10% from the measured ones, and within 25% four times in five, though small ones can be far off."}, "notes": ["The gradients are for atoms at rest. Vzz is the tensor's principal value of largest size. A coupling is the size of eQVzz/h, for the isotope's tabulated quadrupole moment Q (Stone, IAEA, INDC(NDS)-0833, 2021, and for Bi arXiv:2503.19488). A site's number counts its element's sites in the structure's order. The gradients are calculated with harder PAW data than usual, which can change the gradients at elements other than Bi by about a tenth.", "Spin–orbit coupling is left out, which can move the gradients at and beside Bi and Hf. In our tests it moved some heavy elements' by next to nothing, and Bi's in Bi₂Se₃ by over half.", "The remaining notes are on the crystal's structure and ground state.", "With spin–orbit coupling a gap in r²SCAN is usually too narrow, so it needn't be nearer the real one than the gap without."], "caution": "Some of these results are doubtful; see the notes after them.", "structure": {"cell": {"a": 5.535, "b": 5.847, "c": 9.692, "beta": 124.5}, "sites": [["Bi", "4e", 0.241, 0.0409, 0.7506], ["Mg", "2a", 0, 0, 0], ["Hf", "2d", 0.5, 0, 0.5], ["O", "4e", 0.1339, 0.1878, 0.4473], ["O", "4e", 0.2653, 0.6951, 0.4455], ["O", "4e", 0.3642, 0.0343, 0.2507]], "relaxed_in": "r²SCAN", "starting_structure": "a calculated one from the Alexandria database"}, "values": {"sites": {"Bi": {"Vzz_1e21_V_per_m2": -13.1, "asymmetry": 0.6, "Vzz_axis": "at 41° to its shortest bond (to O)", "isotope": "209Bi", "quadrupole_coupling_size_MHz": 134, "highest_NQR_line_MHz": 21.6}, "Mg": {"Vzz_1e21_V_per_m2": -0.34, "asymmetry": 0.92, "isotope": "25Mg", "quadrupole_coupling_size_MHz": 1.65, "highest_NQR_line_MHz": 0.441}, "Hf": {"Vzz_1e21_V_per_m2": 2.76, "asymmetry": 0.76, "isotope": "177Hf", "quadrupole_coupling_size_MHz": 225, "highest_NQR_line_MHz": 45.2}, "O1": {"Vzz_1e21_V_per_m2": -2.18, "asymmetry": 0.99, "isotope": "17O", "quadrupole_coupling_size_MHz": 1.35, "highest_NQR_line_MHz": 0.358}, "O2": {"Vzz_1e21_V_per_m2": 2.22, "asymmetry": 0.89, "isotope": "17O", "quadrupole_coupling_size_MHz": 1.37, "highest_NQR_line_MHz": 0.37}, "O3": {"Vzz_1e21_V_per_m2": 4.32, "asymmetry": 0.18, "isotope": "17O", "quadrupole_coupling_size_MHz": 2.68, "highest_NQR_line_MHz": 0.798}}}, "ground_state": {"method": "r²SCAN", "program": "dft", "energy_above_hull_meV_per_atom": 48, "magnetic_order": "none"}, "notes_on_the_results": {"notes": ["By Löwdin's projections, Bi's p orbital along the axis of Vzz holds 0.54 electrons, and the two across it 0.53 each on average. These counts move charge from anions to cations, so they compare only between sites with like neighbours, and to about 0.03 electron. In our tests an imbalance of under 0.2 electron followed the gradient poorly.", "Where the asymmetry is near 1, Vzz's sign and axis say little.", "The remaining notes are on the crystal's structure and ground state.", "Without spin–orbit coupling, a wide gap in r²SCAN of an oxide of Bi is typically within about 10% of the measured edge of absorption."]}, "run_times": {"this_property": ["r²SCAN single point with electric field gradients (20 atoms, 150 k-points, 800 eV cutoff): 22 s on 16 vCPUs (AMD EPYC).", "r²SCAN single point (20 atoms, 150 k-points): 13 s on 16 vCPUs (AMD EPYC).", "Together these used 9.3 vCPU-minutes."]}}